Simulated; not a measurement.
{"formula": "NiGeF4", "space_group": "Pmn2_1", "property": "band gap", "method": {"name": "HSE06, without phonons or spin–orbit coupling", "program": "dft", "known_error": "In our tests on 44 magnetic insulators of 3d metals, HSE06 missed the measured gap, mostly an edge of absorption, by 0.7 eV on average, and was usually too wide."}, "notes": ["Whether the gap is direct is judged in the zone of the magnetic cell, which is twice as large as the crystal's primitive cell and folds its bands.", "Excitations within a partly filled d shell can absorb light far below this gap.", "The remaining notes are on the crystal's structure and ground state.", "r²SCAN+U can choose the wrong magnetic order, or give one to a crystal that really has none."], "caution": "The crystal's structure or ground state is in some doubt; see the notes after the results.", "structure": {"cell": {"a": 5.53, "b": 6.774, "c": 4.862}, "sites": [["Ni", "2a", 0, 0.035, 0], ["Ge", "2a", 0, 0.6687, 0.4266], ["F", "2a", 0, 0.293, 0.1436], ["F", "2a", 0, 0.7925, 0.7646], ["F", "4b", 0.2201, 0.874, 0.2638]], "relaxed_in": "r²SCAN+U (U = 2.4 eV on Ni)", "starting_structure": "a calculated one from the Alexandria database"}, "values": {"band_gap_eV": 5.12, "gap_type": "indirect, but nearly direct", "least_direct_gap_eV": 5.13, "sizes_of_the_largest_moments_within_atomic_spheres_μB": {"Ni": 1.72}}, "ground_state": {"method": "r²SCAN+U", "program": "dft", "energy_above_hull_meV_per_atom": 173, "band_gap_eV": 4.02, "magnetic_order": "antiferromagnetic"}, "notes_on_the_results": {"notes": ["The remaining notes are on the crystal's structure and ground state.", "The crystal's relaxation moved far from the starting structure."]}, "run_times": {"this_property": ["HSE06 single point with band energies (24 atoms, 18 k-points, bands at 7 k-points, spin-polarised): 2.4 min on 16 vCPUs (AMD EPYC)."]}}